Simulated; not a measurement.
{"formula": "NiP2", "space_group": "C2/c", "property": "the gap and the moments in a hybrid functional", "method": {"name": "a hybrid functional, starting from the crystal as relaxed in r²SCAN", "program": "dft", "settings": {"hybrid": "B3LYP"}, "run_in": "B3LYP", "as_run": ["The DFT code calculated the crystal as relaxed in r²SCAN, with no atom moved, in B3LYP, which has 20% exact exchange at every range, with parameters fitted to molecules."], "in_general": "Bands and any moments are made self-consistent in the hybrid from the ground state's magnetic order, with atoms held and without spin–orbit coupling. The less a crystal screens, the more exact exchange it needs. In our tests against 125 nonmagnetic solids' measured gaps, HSE06 was mostly nearer where PBE0 gave under 5 eV, which averaged 0.5 too wide. PBE0 was nearer above. Beyond 6.5 eV both fell short. The DFT code gives the levels and the moments, and our own scripts find the band edges among them."}, "notes": ["The DFT code calculated the crystal as relaxed in r²SCAN, with no atom moved, in B3LYP, which has 20% exact exchange at every range, with parameters fitted to molecules."], "values": {"band_gap_by_B3LYP_in_eV": 1.58}, "structure": {"cell": {"a": 6.472, "b": 5.574, "c": 5.596, "beta": 119.16}, "sites": [["Ni", "4c", 0.25, 0.25, 0], ["P", "8f", 0.1953, 0.115, 0.3332]], "relaxed_in": "r²SCAN", "starting_structure": "a measured one from the Crystallography Open Database"}, "notes_on_the_results": {"notes": ["Band gap (B3LYP): 1.58 eV, indirect, from the zone-boundary point k = (0.5, 0.5, −0.5) to a point near k = (0.5, 0, −0.62). The least direct gap is 1.90 eV, at a point near k = (0.5, 0, −0.62). r²SCAN's own gap is 0.49 eV, from a point near k = (0.45, 0.22, −0.44) to a point near k = (0.5, 0, −0.62), and its least direct gap is 0.54 eV. Here k is in the reciprocal axes of the conventional cell."]}, "run_times": {"this_calculation": ["B3LYP single point (6 atoms, 175 k-points): 20 s on 16 vCPUs (Intel Xeon).", "B3LYP single point with band energies (6 atoms, 175 k-points, bands at 10 k-points): 15 s on 16 vCPUs (AMD EPYC).", "Together these used 9.3 vCPU-minutes."]}}